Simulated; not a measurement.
{"formula": "ZrNiSn", "space_group": "F-43m", "property": "the elastic constants, and the bulk, shear and Young's moduli", "method": {"name": "small strains, starting from the crystal as relaxed in LAK", "program": "VASP 6.6.1", "run_in": "LAK", "as_run": ["VASP strained the relaxed crystal, in LAK."], "in_general": "The cell is strained slightly along each independent direction, its atoms are relaxed, and the elastic constants are read from the stresses, in the ground state's own method and magnetic order. The moduli are Hill's means for a dense polycrystal at 0 K. They say how a perfect crystal gives at first, and nothing of when it yields or breaks. Our DFT code, VASP or ABINIT gives the forces and stresses, and our own scripts fit the constants to them. Outside our DFT code they also relax the atoms, and they correct VASP's stress for its cutoff."}, "notes": ["VASP strained the relaxed crystal, in LAK."], "values": {"bulk_modulus_in_GPa": 119, "shear_modulus_in_GPa": 76, "Young's_modulus_in_GPa": 189}, "structure": {"cell": {"a": 6.216}, "sites": [["Zr", "4a", 0, 0, 0], ["Ni", "4c", 0.25, 0.25, 0.25], ["Sn", "4b", 0.5, 0.5, 0.5]], "relaxed_in": "LAK", "starting_structure": "a calculated one from the Materials Project"}, "notes_on_the_results": {"notes": ["Elastic constants in GPa (atoms relaxed under strains of about 1%): C₁₁ = 239, C₁₂ = 58.8, C₄₄ = 68.4.", "A polycrystal, by Hill's mean: bulk modulus 119 GPa, shear modulus 76.4 GPa, Young's modulus 189 GPa, Poisson's ratio 0.24."]}, "run_times": {"this_calculation": ["The learned potential PET-OMat, finite-difference Hessian to precondition DFT's relaxation, 2 runs (3 atoms): 8 to 9 s each on 4 vCPUs (Intel Xeon).", "VASP, LAK relaxation in a fixed cell for the elastic constants, 2 runs (3 atoms, 1,024 k-points, 3 steps): 2.9 min each on 16 vCPUs (AMD EPYC).", "Together these used 94 vCPU-minutes."]}}